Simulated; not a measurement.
{"formula": "Ag2InGaO4", "space_group": "P-3m1", "property": "point defect", "of": {"defect": "interstitial H"}, "method": {"name": "r²SCAN supercell at one k-point, searched from several starting structures in PBEsol, corrected for its size, and set against HSE06's band edges", "program": "VASP 6.6.1, with our DFT code for the band edges and the permittivity, and pydefect 0.10.1 for the correction", "known_error": "Hydrogen's levels were 0.07 eV from measured ones on average in eight semiconductors; formation energies were 0.5 eV off for Schottky and Frenkel pairs, nearly all in halides, and a like calculation of neutral oxygen vacancies was 0.8 eV off."}, "notes": ["Charges from +1 to −1 were calculated, in a supercell of 96 atoms whose images lie 10.8 Å apart. There, at one mean-value k-point, away from Γ, VASP relaxed 14 defect structures with PBEsol, and then, with r²SCAN, the best at each charge that the defect held. A relaxation stops, often at its first step in the second functional, once it is predicted to gain under 4 meV more in the first or 8 meV in the second, and that gain is counted. One that runs out of steps may have up to 50 meV left. The size correction (after Kumagai and Oba) uses a static permittivity of 7.8 to 11.2 by axis.", "Steam and hydrogen's other gaseous compounds are counted only as solids at 0 K, so in a crystal that hydrogen reduces easily the true formation energy is higher.", "Only its likeliest places were calculated, so a lower one may have been missed. Only the nearest neighbours are listed, so longer bonds may be left out.", "The remaining notes are on the crystal's structure and ground state.", "r²SCAN puts Cu's and Ag's filled d levels too high, so such a compound's gap is typically 0.8 to 1.5 eV too narrow, and can close."], "caution": "Some of these results are doubtful; see the notes after them.", "structure": {"cell": {"a": 3.129, "c": 12.581}, "sites": [["Ag", "2d", "1/3", "2/3", 0.2575], ["In", "1a", 0, 0, 0], ["Ga", "1b", 0, 0, 0.5], ["O", "2d", "1/3", "2/3", 0.0915], ["O", "2d", "1/3", "2/3", 0.4242]], "relaxed_in": "r²SCAN", "starting_structure": "a calculated one from the Open Quantum Materials Database"}, "values": {"host_band_gap_eV": 1.75, "stable_charges": [1, 0], "transition_levels": [{"charges": "+1/0", "above_valence_band_eV": 1.7, "below_conduction_band_eV": 0.05, "kind": "shallow donor"}], "formation_energy_with_fermi_level_at_valence_band_top_eV": {"+1": 0.22, "0": 1.92}, "formation_energy_with_fermi_level_in_mid_gap_eV": 1.09, "growth_for_these_energies": {"chemical_potentials_from_elements_at_0_K_eV": {"H": -1.33}, "in_equilibrium_with": ["the phases into which the crystal would decompose, in its place", "elemental Ag", "solid AgInO₂ from the Materials Project", "solid In₂O₃ from the Materials Project", "solid InO(OH) from the Materials Project"]}}, "ground_state": {"method": "r²SCAN", "program": "our DFT code", "energy_above_hull_meV_per_atom": 49, "magnetic_order": "none"}, "notes_on_the_results": {"notes": ["Aligned by the mean electrostatic potential, HSE06's valence-band top lies 0.67 eV below r²SCAN's, and its conduction-band bottom 0.24 eV above r²SCAN's, whose gap is 0.84 eV with the supercell's settings. Unless it is said below, a deep level stays put while those edges move, so its depth changes by that edge's shift.", "The level (+1/0) is shallow: no deeper state of its electron was found by a search that began in PBEsol, and a hydrogen-like model with a calculated band mass of 0.33 free-electron masses binds it by roughly 0.046 eV.", "At a charge of +1, it has 1 O at 0.98 Å.", "By these energies the crystal can't form from O₂ at 1000 K and 1 bar (−1.10 eV for O), so, of the growths that its competing phases allow, the one that needs the least of that gas is taken, whether or not it is the best. These energies put the crystal 49 meV per atom above its competing phases of other formulas, so it is taken as level with them, which narrows the chemical potentials' range or fixes them. From H₂ gas at 1000 K and 1 bar, whatever else that would form, H⁺ costs −0.40 eV with the Fermi level at the valence-band top.", "These numbers aren't settled, and are only for information. With the Fermi level at the valence-band top, the formation energy came out at 4.57 eV at a charge of −1."]}, "run_times": {"this_property": ["Our DFT code, r²SCAN single point (8 atoms, 144 k-points): 5 s on 4 vCPUs (Intel Xeon 6975P-C).", "Our DFT code, HSE06 single point with band energies (8 atoms, 225 k-points, bands at 2 k-points): 49 s on 16 vCPUs (AMD EPYC).", "Our DFT code, r²SCAN single point with band energies (8 atoms, 225 k-points, bands at 4 k-points): 5 s on 4 vCPUs (Intel Xeon).", "Our DFT code, r²SCAN DFPT Γ-point phonons, permittivity and Born charges with their ground state (8 atoms, 225 k-points, further k-points of its own for the field's response): 2.6 min on 4 vCPUs (Intel Xeon Platinum 8488C).", "pydefect, finite-size charge corrections, 15 runs: 2 to 3 s each on 4 vCPUs, summing to 41 s.", "Its runs, timed or not, include those on the perfect crystal, and any on an element, but not those behind its hull of competing phases."]}}